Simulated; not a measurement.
{"formula": "AgSnVO5", "space_group": "C2/c", "property": "surface energy and band edges", "of": {"face": "(1 0 0)", "termination": "O, with O at 0.64 Å and AgSnVO at 1.25 Å beneath it as cut"}, "method": {"name": "r²SCAN on a slab, with HSE06 for the band edges that are marked so", "program": "dft", "known_error": "In our tests on ten faces, ionisation energies were on average 0.4 eV off in HSE06 and 0.8 in r²SCAN, and up to 1.1 and 1.7 too low (MgO), and seven faces' affinities 0.3 and 0.4 eV off on average, and up to 0.9 and 1.2; the surface energy is untested."}, "notes": ["The band edges are the crystal's own, and leave out the face's states in the gap.", "The cut breaks 6.0 Sn–O (2.09 Å) bonds per nm², besides 6.0 Ag–O (2.68 Å) contacts, for the two new faces together.", "The slab is bare and stoichiometric. A learned potential (PET-OMat) chose its cut and starting positions, from which r²SCAN relaxed it, with its middle held. A reconstruction may have been missed.", "The values leave out spin–orbit coupling.", "The remaining notes are on the crystal's structure and ground state.", "r²SCAN puts Cu's and Ag's filled d levels too high, so such a compound's gap is typically 0.8 to 1.5 eV too narrow, and can close."], "values": {"surface_energy_J_per_m2": 0.55, "ionisation_energy_eV": 6.54, "electron_affinity_eV": 4.92, "ionisation_energy_hse06_eV": 7.38, "electron_affinity_hse06_eV": 4.58, "gap_at_face_eV": 1.37, "filled_surface_states_above_valence_top_eV": 0.25, "tensile_surface_stress_averaged_over_directions_N_per_m": 0.8, "outer_atoms_move_out_from_slab_middle_A": {"O": -0.1}}, "structure": {"cell": {"a": 7.106, "b": 9.016, "c": 7.356, "beta": 113.69}, "sites": [["Ag", "4e", 0, 0.3307, 0.25], ["Sn", "4a", 0, 0, 0], ["V", "4e", 0, 0.6734, 0.25], ["O", "4e", 0, 0.0801, 0.25], ["O", "8f", 0.0937, 0.2123, 0.6206], ["O", "8f", 0.1925, 0.4366, 0.9112]], "relaxed_in": "r²SCAN", "starting_structure": "a calculated one from the Alexandria database", "slab": {"atoms": 96, "thickness_A": 19.5, "surface_cell": {"a": 7.36, "b": 9.02, "gamma": 90.0}}}, "ground_state": {"method": "r²SCAN", "program": "dft", "energy_above_hull_meV_per_atom": 33, "magnetic_order": "none"}, "run_times": {"this_property": ["The learned potential PET-OMat, first guess at the structure, which DFT may not use (16 atoms): 9 s on 4 vCPUs (AMD EPYC).", "The learned potential PET-OMat, screening and relaxations of candidate slabs, 3 runs (at most 128 atoms): from 3.1 min (1 face) to 21 min (14 faces) on 16 vCPUs, summing to 28 min.", "r²SCAN relaxation in a fixed cell, 8 runs (cell with vacuum): from 28 s (64 atoms, 6 k-points, 9 steps) to 91 s (64 atoms, 6 k-points, 10 steps) on 16 vCPUs, summing to 6.3 min.", "r²SCAN single point, 10 runs (cell with vacuum): from 9 s (64 atoms, 4 k-points) to 60 s (48 atoms, 12 k-points) on 16 vCPUs, summing to 4.2 min.", "r²SCAN single point, 3 runs (16 atoms): from 15 s (60 k-points) to 19 s (72 k-points) on 4 vCPUs (Intel Xeon), summing to 50 s.", "r²SCAN single point with band energies, 4 runs (cell with vacuum): from 37 s (64 atoms, 12 k-points, bands at 29 k-points) to 68 s (96 atoms, 8 k-points, bands at 22 k-points) on 16 vCPUs, summing to 3.5 min.", "r²SCAN single point with band energies, 2 runs (16 atoms, 45 k-points, bands at 1 k-point): 12 to 13 s each on 4 vCPUs (Intel Xeon).", "HSE06 single point with band energies (16 atoms, 45 k-points, bands at 2 k-points): 17 s on 16 vCPUs (AMD EPYC).", "HSE06 single point, 2 runs (64 atoms, cell with vacuum): 58 s (4 k-points) and 2.0 min (6 k-points) on 16 vCPUs (AMD EPYC).", "Together these used 12 vCPU-hours.", "These runs were for 4 cuts of its faces together."]}}